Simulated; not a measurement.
{"material": "amorphous SiO₂/largely crystalline HfO₂ with an oxide layer of 50% Ce and 50% Zr", "family": "dipole layers between amorphous silica and largely crystalline hafnia", "design": {"dopant": "Ce", "codopant": "Zr", "share": 50}, "added_cations_1e14_per_cm2": {"Ce": 3.63, "Zr": 3.63}, "method": "Learned potentials made this structure. NEP89 quenched the two films, and PET-MAD relaxed them, and then, with every mass set to 25 u, melted the middle of the stack at 5000 K, held it at 3200 K for 4.5 ps, cooled it to 1400 K in 9 ps and then to 100 K, and relaxed it. r²SCAN at 500 eV (PAW, Γ point, dipole correction) then relaxed it for up to 12 steps, towards 0.12 eV/Å. Atoms tagged 0 stayed where the potentials put them, and those tagged 2 moved as one body. The undoped stacks' and crystalline oxides' values were calculated beforehand in the DFT code, with the same PAW files. A threshold shift is the vacuum step of a blank, which is the same stack with a layer of HfO₂, less this stack's.", "check_against_measurements": "This method missed its check: for six elements, differences between mean shifts were 0.32 V off, where 0.25 was allowed and predicting no change gives 0.44. That supports a large change's direction, and not its size. The other quantities are unchecked. No measured shift was compared for Ce. No measured shift was compared for Zr.", "limits": "There is no silicon channel, gate metal or fixed charge, and the layer was put at the interface by hand. The potentials have no explicit long-range electrostatics. PET-MAD's energies favour large dipoles more than r²SCAN's do, so it probably exaggerates differences between layers. The slab's free faces can set its gap. The melt's height is fixed by an assumed volume for each oxide, which the added thickness mostly repeats.", "note": "This is one small glass. Its step scatters from glass to glass by 0.6 to 1.2 V, depending on the layer, so only the mean of many is a prediction. A state's shares are as the DFT code divides it among the atoms, and another division would give other shares.", "zero_of_the_shifts": "The blank only adds HfO₂ to HfO₂, which should shift nothing, yet its vacuum step lies 0.26 ± 0.05 V from that of the stack with no layer, for an unknown cause. So the zero of these shifts is unsure by about that much, and those from the blank were mostly more negative than the measured ones.", "threshold_shift_of_all_cells_V": {"mean": -0.404, "standard_error": 0.06, "cells": 124, "mean_from_the_stack_with_no_layer": -0.144}, "r2SCAN": {"vacuum_step_hafnia_less_silica_eV": -0.473, "slab_gap_eV": 0.565, "highest_filled_state_shares": {"Si": 0.0, "O": 0.95, "Hf": 0.05, "Zr": 0.0, "Ce": 0.0}, "lowest_empty_state_shares": {"Si": 0.0, "O": 0.05, "Hf": 0.0, "Zr": 0.0, "Ce": 0.95}, "threshold_shift_V": -1.007, "largest_force_left_eV_per_angstrom": 0.058, "dopants": {"Ce": {"effective_coordination_number": 5.01, "oxygen_bond_angstrom": 2.24, "share_of_its_oxygens_on_Si": 0.55, "share_of_its_oxygens_on_Hf": 0.35}, "Zr": {"effective_coordination_number": 5.06, "oxygen_bond_angstrom": 2.064, "share_of_its_oxygens_on_Si": 0.61, "share_of_its_oxygens_on_Hf": 0.22}}, "Si_O_Si_bridges": 37, "oxygens_on_one_Si": 22, "O_O_bonds": 0}, "structure_from_the_learned_potentials": {"cell_angstrom": [10.5, 10.5, 29.0], "elements": "Si O Si O O O O O O Si O O Si O O O Si O O O Si O O O Si O O O O O Si O Si Si Si Si Si Si O O O O O Si Si O O O Si O O Si O Si Si O O Si O Si O O O O Si O O O O O Si O O Hf O O O O O O O O Hf Hf O Hf O O Hf O O O O O O O O O Hf Hf Hf Hf Hf Hf Hf O Hf O O O O O Hf Hf Hf Hf O O O Hf O O O Hf O O O Hf O O O O O Hf Hf O O O O Hf O Hf O O Zr O Ce Ce O Zr O O O O O O O O O Zr O O O Zr O O Ce Ce", "tags": "001010011000010001111111000001010000111000110110110101100110010001101110211221221112112121212112221212111221111211212211222211222212122112121221111111111111111111111111", "positions_angstrom": [[4.132, 8.754, 5.765], [2.688, 8.373, 5.063], [2.881, 9.359, 13.237], [7.721, 10.191, 6.126], [0.17, 2.164, 16.619], [3.812, 10.216, 6.372], [1.936, 1.716, 5.883], [2.368, 1.978, 10.615], [6.633, 6.49, 11.78], [5.612, 3.394, 6.476], [0.353, 2.418, 7.973], [10.269, 0.332, 6.479], [8.254, 7.881, 8.3], [7.824, 8.843, 12.159], [8.756, 3.938, 7.735], [3.432, 5.638, 8.183], [9.342, 2.672, 8.566], [1.175, 3.972, 14.861], [5.809, 8.656, 10.456], [0.24, 6.584, 14.432], [7.093, 7.902, 11.093], [6.88, 3.516, 10.379], [9.324, 2.763, 10.179], [0.773, 7.954, 16.554], [0.407, 1.832, 6.435], [3.043, 1.366, 8.152], [9.001, 9.326, 8.283], [4.945, 4.82, 6.053], [0.233, 7.231, 5.384], [4.001, 8.636, 12.302], [9.237, 6.753, 5.823], [3.48, 7.67, 9.818], [8.638, 3.799, 6.108], [2.546, 6.866, 8.808], [3.883, 5.871, 6.628], [1.753, 7.31, 5.91], [1.485, 7.282, 15.248], [0.026, 3.65, 16.014], [4.971, 1.756, 9.931], [9.83, 2.774, 5.607], [2.514, 5.866, 5.733], [5.71, 3.415, 8.081], [1.399, 1.385, 14.114], [4.225, 8.792, 10.693], [7.04, 8.724, 5.907], [4.821, 5.078, 15.471], [1.931, 10.108, 12.213], [8.46, 1.379, 8.088], [5.464, 3.275, 9.672], [9.825, 0.46, 12.058], [4.424, 7.41, 6.653], [7.357, 5.453, 12.764], [5.634, 8.903, 5.102], [5.416, 6.369, 16.218], [8.13, 3.071, 11.275], [9.16, 6.843, 7.446], [8.917, 5.226, 5.395], [3.477, 1.181, 9.706], [8.013, 7.442, 9.817], [3.354, 1.25, 6.584], [6.888, 8.104, 7.428], [8.396, 6.207, 13.753], [7.098, 3.296, 5.811], [4.581, 2.198, 6.072], [8.854, 0.055, 7.238], [3.612, 10.141, 10.081], [5.196, 6.4, 17.858], [1.863, 7.658, 7.53], [8.716, 1.344, 14.897], [2.144, 8.361, 14.244], [2.871, 1.417, 14.772], [8.114, 7.74, 5.16], [9.187, 1.592, 23.883], [6.838, 1.755, 18.506], [8.014, 5.113, 20.228], [6.378, 1.59, 23.933], [9.188, 5.094, 23.88], [8.064, 8.529, 20.323], [1.448, 3.341, 22.121], [3.943, 8.59, 23.884], [8.156, 6.971, 18.27], [6.404, 4.35, 13.398], [1.65, 8.643, 18.348], [10.482, 10.339, 23.51], [9.337, 9.354, 14.929], [4.245, 3.35, 19.785], [3.938, 1.597, 23.879], [9.228, 3.947, 15.023], [7.815, 1.591, 22.41], [5.663, 3.444, 18.285], [3.979, 6.84, 21.924], [0.629, 10.418, 17.742], [9.194, 8.592, 23.883], [2.84, 5.008, 20.297], [1.481, 6.068, 9.744], [3.935, 5.094, 23.884], [6.377, 5.09, 23.934], [3.973, 3.348, 21.924], [6.803, 5.112, 18.52], [5.232, 6.841, 23.51], [7.186, 8.909, 18.603], [2.566, 5.092, 22.408], [9.328, 3.398, 19.808], [9.36, 6.917, 19.917], [4.105, 6.806, 19.748], [6.698, 3.341, 22.12], [10.485, 6.841, 23.505], [0.032, 5.246, 19.86], [0.19, 8.236, 19.5], [8.044, 1.855, 20.196], [3.755, 2.666, 14.222], [9.224, 3.34, 21.926], [1.557, 4.87, 18.629], [3.154, 4.617, 14.532], [7.815, 5.091, 22.409], [4.3, 10.27, 19.803], [9.227, 10.34, 21.926], [1.128, 5.092, 23.931], [5.04, 7.826, 15.602], [1.897, 1.512, 18.137], [1.128, 1.59, 23.937], [6.384, 8.592, 23.935], [6.701, 10.34, 22.118], [5.227, 3.341, 23.508], [7.308, 8.716, 16.53], [2.525, 6.163, 15.666], [6.703, 6.842, 22.123], [5.235, 10.339, 23.508], [1.451, 10.342, 22.121], [3.978, 10.338, 21.927], [2.901, 1.396, 16.36], [9.228, 6.842, 21.923], [2.852, 1.508, 20.074], [2.57, 8.592, 22.41], [2.564, 1.592, 22.41], [5.368, 1.585, 19.963], [0.583, 2.808, 19.13], [1.454, 6.843, 22.116], [2.493, 6.724, 18.419], [10.478, 3.34, 23.51], [4.352, 4.229, 10.333], [7.819, 8.591, 22.411], [1.134, 8.59, 23.933], [2.896, 8.582, 20.242], [8.423, 10.382, 13.315], [7.774, 2.007, 12.423], [5.469, 9.97, 15.828], [8.738, 7.232, 15.803], [8.586, 4.518, 12.008], [0.99, 1.371, 12.166], [2.921, 3.432, 18.188], [7.02, 5.884, 16.286], [8.294, 0.204, 17.952], [0.179, 4.82, 17.109], [6.475, 0.186, 14.142], [5.363, 5.181, 20.032], [0.633, 3.544, 12.185], [3.598, 10.477, 14.261], [5.422, 8.424, 19.66], [9.589, 0.322, 16.433], [3.078, 10.148, 18.232], [6.303, 1.653, 16.361], [2.685, 5.3, 12.759], [10.233, 4.848, 13.497], [5.775, 10.379, 18.188], [8.153, 3.494, 18.142], [6.902, 2.58, 14.609], [2.326, 4.443, 10.865]]}, "structure_after_r2SCAN": {"cell_angstrom": [10.5, 10.5, 29.0], "elements": "Si O Si O O O O O O Si O O Si O O O Si O O O Si O O O Si O O O O O Si O Si Si Si Si Si Si O O O O O Si Si O O O Si O O Si O Si Si O O Si O Si O O O O Si O O O O O Si O O Hf O O O O O O O O Hf Hf O Hf O O Hf O O O O O O O O O Hf Hf Hf Hf Hf Hf Hf O Hf O O O O O Hf Hf Hf Hf O O O Hf O O O Hf O O O Hf O O O O O Hf Hf O O O O Hf O Hf O O Zr O Ce Ce O Zr O O O O O O O O O Zr O O O Zr O O Ce Ce", "tags": "001010011000010001111111000001010000111000110110110101100110010001101110211221221112112121212112221212111221111211212211222211222212122112121221111111111111111111111111", "positions_angstrom": [[4.132, 8.754, 5.765], [2.688, 8.373, 5.063], [2.973, 9.455, 13.166], [7.721, 10.191, 6.126], [0.374, 2.268, 16.504], [3.812, 10.216, 6.372], [1.936, 1.716, 5.883], [2.44, 2.011, 10.595], [6.675, 6.553, 11.78], [5.612, 3.394, 6.476], [0.353, 2.418, 7.973], [10.269, 0.332, 6.479], [8.254, 7.881, 8.3], [7.858, 8.916, 12.121], [8.756, 3.938, 7.735], [3.432, 5.638, 8.183], [9.342, 2.672, 8.566], [1.324, 4.084, 14.737], [5.851, 8.684, 10.405], [0.358, 6.705, 14.317], [7.13, 7.954, 11.072], [6.95, 3.51, 10.336], [9.382, 2.77, 10.175], [0.856, 8.024, 16.49], [0.407, 1.832, 6.435], [3.043, 1.366, 8.152], [9.001, 9.326, 8.283], [4.945, 4.82, 6.053], [0.233, 7.231, 5.384], [4.04, 8.648, 12.247], [9.237, 6.753, 5.823], [3.521, 7.656, 9.789], [8.638, 3.799, 6.108], [2.546, 6.866, 8.808], [3.883, 5.871, 6.628], [1.753, 7.31, 5.91], [1.58, 7.393, 15.171], [0.207, 3.755, 15.919], [5.017, 1.752, 9.927], [9.83, 2.774, 5.607], [2.514, 5.866, 5.733], [5.71, 3.415, 8.081], [1.522, 1.454, 14.059], [4.265, 8.793, 10.641], [7.04, 8.724, 5.907], [4.933, 5.149, 15.472], [1.995, 10.173, 12.144], [8.46, 1.379, 8.088], [5.519, 3.266, 9.668], [9.884, 0.534, 12.009], [4.424, 7.41, 6.653], [7.447, 5.517, 12.724], [5.634, 8.903, 5.102], [5.573, 6.468, 16.13], [8.19, 3.106, 11.254], [9.16, 6.843, 7.446], [8.917, 5.226, 5.395], [3.523, 1.182, 9.69], [8.055, 7.448, 9.822], [3.354, 1.25, 6.584], [6.888, 8.104, 7.428], [8.523, 6.278, 13.664], [7.098, 3.296, 5.811], [4.581, 2.198, 6.072], [8.854, 0.055, 7.238], [3.648, 10.134, 10.024], [5.445, 6.561, 17.771], [1.863, 7.658, 7.53], [8.866, 1.437, 14.83], [2.227, 8.545, 14.25], [3.03, 1.516, 14.642], [8.114, 7.74, 5.16], [9.445, 1.696, 23.753], [7.081, 1.845, 18.423], [8.262, 5.22, 20.081], [6.636, 1.694, 23.803], [9.446, 5.198, 23.75], [8.31, 8.617, 20.175], [1.706, 3.445, 21.991], [4.201, 8.695, 23.754], [8.421, 7.067, 18.101], [6.499, 4.429, 13.385], [1.877, 8.742, 18.255], [10.74, 10.443, 23.379], [9.439, 9.425, 14.847], [4.487, 3.46, 19.659], [4.196, 1.701, 23.749], [9.388, 4.046, 14.947], [8.073, 1.696, 22.28], [5.908, 3.541, 18.168], [4.237, 6.944, 21.794], [0.874, 10.522, 17.632], [9.452, 8.697, 23.753], [3.087, 5.113, 20.152], [1.48, 6.091, 9.753], [4.193, 5.198, 23.754], [6.635, 5.194, 23.804], [4.231, 3.452, 21.794], [7.039, 5.202, 18.405], [5.49, 6.945, 23.38], [7.373, 8.956, 18.501], [2.825, 5.196, 22.278], [9.581, 3.507, 19.683], [9.609, 7.013, 19.79], [4.333, 6.908, 19.638], [6.956, 3.446, 21.99], [10.743, 6.945, 23.375], [0.282, 5.348, 19.728], [0.448, 8.337, 19.428], [8.31, 1.947, 20.051], [3.859, 2.783, 14.062], [9.482, 3.444, 21.796], [1.804, 4.98, 18.5], [3.299, 4.733, 14.44], [8.073, 5.196, 22.279], [4.531, 10.377, 19.689], [9.485, 10.444, 21.796], [1.387, 5.196, 23.801], [5.16, 7.898, 15.474], [2.145, 1.62, 18.027], [1.386, 1.694, 23.807], [6.642, 8.697, 23.805], [6.96, 10.444, 21.988], [5.486, 3.446, 23.377], [7.384, 8.76, 16.415], [2.647, 6.283, 15.535], [6.961, 6.947, 21.993], [5.493, 10.444, 23.378], [1.709, 10.446, 21.991], [4.236, 10.442, 21.797], [3.141, 1.473, 16.226], [9.486, 6.947, 21.793], [3.098, 1.599, 19.927], [2.828, 8.696, 22.28], [2.822, 1.696, 22.28], [5.61, 1.695, 19.853], [0.832, 2.906, 19.01], [1.712, 6.947, 21.986], [2.733, 6.835, 18.275], [10.736, 3.444, 23.38], [4.447, 4.252, 10.332], [8.078, 8.696, 22.281], [1.393, 8.694, 23.803], [3.13, 8.692, 20.101], [8.482, 10.459, 13.262], [7.832, 2.054, 12.407], [5.561, 10.068, 15.8], [8.871, 7.348, 15.712], [8.646, 4.56, 11.957], [1.056, 1.427, 12.124], [3.16, 3.537, 18.044], [7.179, 5.964, 16.143], [8.508, 0.26, 17.768], [0.396, 4.926, 16.999], [6.577, 0.285, 14.122], [5.609, 5.282, 19.902], [0.728, 3.622, 12.107], [3.758, 10.592, 14.104], [5.654, 8.523, 19.575], [9.848, 0.415, 16.325], [3.341, 10.229, 18.078], [6.409, 1.73, 16.294], [2.815, 5.398, 12.666], [10.349, 4.959, 13.404], [6.009, 10.47, 18.113], [8.395, 3.588, 18.001], [7.072, 2.686, 14.606], [2.418, 4.476, 10.814]]}, "run_times": ["melt and quench of 2 cells with the learned potential PET-MAD, 64 runs (168 atoms): 3,961 to 6,236 s each on 4 vCPUs (AMD EPYC, Intel Xeon).", "r²SCAN relaxation, 126 runs (168 atoms): 419 to 7,261 s each on 16 vCPUs (AMD EPYC, Intel Xeon).", "HSE06 single point, 4 runs (168 atoms): 572 to 2,660 s each on 16 vCPUs (AMD EPYC, Intel Xeon).", "r²SCAN relaxation, with no result as it passed its time limit: 21,604 s on 16 vCPUs (AMD EPYC)."]}